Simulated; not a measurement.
{"material": "amorphous Hf₆₅Al₃₅ oxynitride with 50% N", "nominal_atomic_percent": {"Al": 14.23, "Hf": 26.42, "N": 29.67, "O": 29.67}, "how_its_cells_were_made": "The learned potential PET-MAD-S 1.6 cooled 6 melts of about 101 atoms (starting temperature 4300 to 4400 K) at 95 to 97 K/ps, with its pressure corrected to DFT's, to 45% of their starting temperature, and then to 300 K in a few ps. VASP, in r²SCAN+rVV10 without spin, then relaxed each glass's atoms and volume at 0 K. Springs kept the hot anions from pairing. So fast a quench leaves more disorder than a real glass has, and the composition may really crystallise or unmix.", "cell": "Number 6 of 6. One cell's values scatter about the glass's.", "atoms_in_the_cell": {"Al": 15, "Hf": 27, "N": 31, "O": 30}, "structure": {"method": "A learned potential's quench, last relaxed in r²SCAN+rVV10 by our DFT code.", "cubic_cell_side_angstrom": 10.627, "positions_angstrom": {"Al": [[1.66, 5.97, 7.39], [0.05, 2.11, 10.11], [4.75, 5.53, 0.68], [4.96, 2.63, 10.06], [3.0, 0.68, 10.06], [2.3, 8.87, 8.1], [2.19, 4.1, 10.07], [6.19, 3.73, 2.76], [6.81, 9.46, 3.05], [1.64, 8.52, 4.9], [3.18, 0.07, 5.57], [9.58, 9.56, 8.13], [8.67, 1.4, 7.17], [4.15, 6.05, 8.39], [7.9, 8.9, 0.45]], "Hf": [[1.67, 6.9, 1.56], [5.38, 0.69, 1.56], [9.93, 6.14, 10.11], [9.77, 8.78, 3.25], [0.37, 9.52, 0.01], [0.19, 1.25, 5.06], [6.77, 7.32, 8.81], [5.41, 10.51, 8.16], [10.14, 3.84, 7.89], [4.91, 5.03, 5.0], [9.56, 6.6, 6.35], [2.92, 2.94, 7.2], [5.65, 1.96, 5.12], [10.46, 3.64, 2.02], [7.73, 6.15, 2.63], [8.64, 3.68, 4.94], [2.96, 3.02, 2.27], [2.01, 10.49, 2.48], [4.34, 8.53, 0.12], [8.25, 1.41, 2.46], [6.6, 4.18, 7.57], [7.66, 3.97, 0.18], [4.25, 8.13, 3.23], [1.45, 5.65, 4.42], [7.72, 9.4, 6.03], [7.7, 0.95, 10.01], [4.72, 7.9, 6.13]], "N": [[0.93, 7.47, 3.43], [7.39, 0.28, 7.91], [9.89, 2.62, 6.27], [9.13, 9.93, 9.93], [9.2, 2.23, 0.76], [6.56, 3.03, 9.24], [4.9, 6.7, 9.86], [3.3, 1.08, 1.3], [6.36, 5.21, 1.47], [8.05, 8.14, 2.24], [9.81, 2.48, 3.59], [6.85, 5.07, 4.24], [4.72, 3.48, 6.43], [4.73, 0.58, 6.32], [7.47, 10.55, 1.31], [3.51, 6.56, 4.7], [9.55, 10.52, 6.49], [10.6, 5.9, 8.09], [5.42, 6.03, 7.02], [3.09, 9.61, 4.02], [5.46, 0.78, 10.13], [6.03, 8.7, 7.34], [1.64, 4.68, 2.69], [3.49, 9.72, 9.17], [9.16, 5.16, 1.57], [6.59, 2.51, 1.39], [5.24, 9.19, 1.84], [5.9, 8.41, 4.52], [2.33, 8.86, 1.06], [4.55, 3.34, 3.62], [3.85, 3.91, 0.39]], "O": [[1.35, 5.64, 10.56], [7.25, 2.61, 3.85], [10.6, 10.22, 1.94], [2.04, 1.4, 6.07], [0.56, 9.92, 4.44], [0.95, 7.15, 6.04], [7.35, 5.4, 9.08], [1.18, 0.68, 10.05], [8.45, 4.88, 6.79], [6.35, 8.89, 10.02], [0.62, 8.92, 8.58], [9.98, 5.31, 4.72], [3.8, 6.73, 1.64], [10.59, 7.65, 0.76], [9.39, 1.93, 8.76], [1.76, 1.69, 3.41], [8.34, 7.37, 10.18], [2.62, 9.2, 6.39], [9.52, 4.19, 9.78], [2.93, 4.78, 8.46], [1.17, 3.12, 8.77], [1.76, 4.53, 6.24], [8.28, 10.26, 3.97], [5.87, 0.52, 3.59], [8.59, 8.08, 7.52], [2.9, 7.19, 7.83], [8.91, 7.95, 4.97], [3.54, 2.07, 8.96], [7.3, 2.55, 6.36], [1.22, 3.01, 0.62]]}}, "density": {"method": "The volume that VASP's r²SCAN+rVV10 gave after the learned potential's quench.", "known_error": "It was 4% from the measured density (root mean square) in 45 oxide glasses and dense films.", "g_per_cm3": 8.49}, "thermal_conductivity": {"method": "Calculated by the harmonic theory of Allen and Feldman, in r²SCAN+rVV10 without spin, by our plane-wave PAW DFT code. That relaxed the cell's atoms again at its volume, to 0.003 eV/Å, and found its force constants by perturbation theory, at 500 eV and Γ. They were interpolated to 4×4×4 wavevectors, with the long-ranged forces of the Born charges. A mode's diffusivity sums its couplings to the others by the heat flux, and we gave that sum's delta function a Gaussian's standard deviation of 1.3 meV, which is four spacings of the lower half of the modes. The modes have Bose–Einstein statistics, and the structure is frozen at every temperature. Anharmonicity, the long free paths of sound waves, any electrons' heat and a film's interfaces are left out.", "known_error": "It usually reads low, and it failed its check on films. For about 55 bulk oxide glasses at room temperature, it gave a median 0.8 of the measured value, and 0.65 to 1.1 for eight in ten. About a quarter of those were measured as diffusivities, which we multiplied by our own heat capacities. For 19 oxide and nitride films the median was 0.8 too, but that range was 0.5 to 1.6, and it predicted the changes between one laboratory's films no better than assuming none. In–Zn and In–Ga–Zn oxides read 0.45 to 0.75, and no oxide of Hf or Zr could be checked. Other temperatures are nearly unchecked, and the cold values can be much lower still, as Si₃N₄'s was at 100 K.", "at_300_k_w_per_m_k": 0.85, "along_x_y_and_z_at_300_k_w_per_m_k": [0.844, 0.84, 0.866], "by_temperature_w_per_m_k": {"100 K": 0.371, "150 K": 0.534, "200 K": 0.669, "250 K": 0.773, "300 K": 0.85, "400 K": 0.949, "500 K": 1.0, "600 K": 1.04}}, "dielectric_response": {"method": "Perturbation theory in r²SCAN+rVV10 by our DFT code, on a shifted 2×2×2 mesh, with the ions' part from the harmonic modes at Γ. One soft mode can dominate that part in a cell.", "known_error": "These weren't themselves checked against measurements. In 356 oxide cells both constants were a median 2% above those of a method in VASP, whose static constant erred by about 25% against measured oxides. That one was 1.6 to 1.8 times too high for five of nine films with much La or Zr, and only 0.4 to 0.6 of the four highest measured constants, those of Nb₂O₅, SrTa₂O₆, LaLuO₃ and a bismuth borate.", "electronic_dielectric_constant": 5.62, "static_dielectric_constant": 25.2, "mean_born_charges_e": {"Al": 2.96, "Hf": 4.82, "N": -3.14, "O": -2.57}}, "run_times": ["r²SCAN+rVV10 relaxation, perturbation theory with a field and Allen–Feldman sums in our DFT code (103 atoms): 718 s on 16 vCPUs (AMD EPYC)."]}